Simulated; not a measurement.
{"formula": "Mg4CuAg2", "space_group": "R-3m", "property": "relaxed structure and formation energy", "method": {"name": "r²SCAN", "program": "dft", "known_error": "On alloys and other crystals with few anions or none in our tests, it missed measured formation enthalpies by 0.05 eV per atom and volumes by 1.5% on average. Its competing phases and elements may have used any of our builds. Put on one zero, their energies agreed within 0.13 meV per atom in nine of ten, but about one magnetic run in fifty ended in another state."}, "notes": ["A learned potential took the relaxation's first steps, and DFT finished it. No distortion of lower symmetry was looked for, except any that an order of spins or orbitals brings, so the crystal may be unstable against one.", "The hull is built from a list of measured and predicted phases of these elements, in the same method. Most of those were relaxed by a learned potential and then loosely by DFT, which in a few left the potential's cell as it was.", "In our tests the cohesive energies of 22 transition metals missed by 0.4 eV per atom on average, and a compound carries its elements' errors in proportion.", "The states at the Fermi level are averaged over about 0.1 eV.", "A label such as Mg1 counts that element's sites, in the structure's order.", "The formation energy is relative to hcp Mg, fcc Cu and fcc Ag.", "Our list of phases has no other structure of this formula, so none was compared."], "structure": {"cell": {"a": 4.58, "c": 21.948}, "sites": [["Mg", "6c", 0, 0, 0.1266], ["Mg", "6c", 0, 0, 0.3784], ["Cu", "3a", 0, 0, 0], ["Ag", "6c", 0, 0, 0.2544]], "relaxed_in": "r²SCAN", "before_relaxation": {"source": "a calculated one from the Alexandria database", "space_group": "R-3m", "cell": {"a": 4.658, "c": 21.817}, "sites": [["Mg", "6c", 0, 0, 0.1267], ["Mg", "6c", 0, 0, 0.3802], ["Cu", "3a", 0, 0, 0], ["Ag", "6c", 0, 0, 0.2542]]}}, "values": {"formation_energy_eV_per_atom": -0.088, "energy_above_hull_meV_per_atom": 73, "cohesive_energy_eV_per_atom": 2.44, "band_gap_eV": 0.0, "states_at_fermi_level_per_eV_per_atom": 0.29, "unenhanced_sommerfeld_coefficient_mJ_per_K2_per_mol_of_atoms": 0.68, "density_g_per_cm3": 4.71, "volume_Å3_per_atom": 18.98, "magnetic_order": "none", "dimensions_of_bonding": 3, "is_polar": false, "nearest_neighbours_Å": {"Mg–Ag": 2.72, "Mg–Cu": 2.78}, "neighbours": {"Mg1": "1 Cu at 2.78 Å, 4 Ag (1 at 2.80 and 3 at 2.84 Å) and 6 Mg (3 at 3.17 and 3 at 3.19 Å)", "Mg2": "4 Ag (1 at 2.72 and 3 at 2.75 Å), 3 Cu at 2.82 Å and 3 Mg at 3.19 Å", "Cu": "8 Mg (2 at 2.78 and 6 at 2.82 Å) and 6 Ag at 3.16 Å", "Ag": "8 Mg at 2.72 to 2.84 Å and 3 Cu at 3.16 Å"}, "lowest_mixture_of_other_formulas": [{"formula": "MgAg", "space_group": "Pm-3m", "share_of_atoms": 0.571, "formation_energy_eV_per_atom": -0.211, "structure_is_from": "the Materials Project"}, {"formula": "Mg2Cu", "space_group": "Fddd", "share_of_atoms": 0.429, "formation_energy_eV_per_atom": -0.095, "structure_is_from": "the Materials Project"}], "energy_above_that_mixture_meV_per_atom": 73}, "notes_on_the_results": {"notes": ["No lower state came from starting with parallel spins."]}, "run_times": {"relaxation_and_ground_state": ["The learned potential PET-MAD, first guess at the structure, which DFT may not use (7 atoms): 11 s on 4 vCPUs (AMD EPYC).", "r²SCAN single point, 5 runs (7 atoms): from 6 s (256 k-points, light settings) to 12 s (864 k-points) on 4 vCPUs (AMD EPYC), summing to 43 s.", "r²SCAN relaxation (7 atoms, 320 k-points, 5 steps): 16 s on 4 vCPUs (AMD EPYC).", "r²SCAN single point with band energies (7 atoms, 392 k-points, bands at 168 k-points): 15 s on 4 vCPUs (AMD EPYC).", "Together these used 5.7 vCPU-minutes."]}}